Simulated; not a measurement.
{"formula": "Al4SnSe7", "space_group": "Pc", "property": "point defect", "of": {"defect": "Se on Sn's site"}, "method": {"name": "r²SCAN+rVV10 supercell at one k-point, searched from several starting structures in PBEsol, corrected for its size, and set against HSE06's band edges", "program": "VASP 6.6.1, with our DFT code for the band edges and the permittivity, and pydefect 0.10.1 for the correction"}, "notes": ["Charges from +2 to −4 were calculated, in a supercell of 48 atoms whose images lie 10.1 Å apart. There, at one mean-value k-point, away from Γ, VASP relaxed 28 defect structures with PBEsol, and then, with r²SCAN+rVV10, the best at each charge that the defect held. A relaxation stops, often at its first step in the second functional, once it is predicted to gain under 4 meV more in the first or 8 meV in the second, and that gain is counted. One that runs out of steps may have up to 50 meV left. The size correction (after Kumagai and Oba) uses a static permittivity of 7.3 to 19.4 by axis.", "The remaining notes are on the crystal's structure and ground state.", "The gap in r²SCAN+rVV10 is typically 20 to 30% too narrow, by our tests."], "caution": "Some of these results are doubtful; see the notes after them.", "structure": {"cell": {"a": 7.597, "b": 6.685, "c": 13.022, "beta": 106.45}, "sites": [["Al", "2a", 0, 0.0598, 0], ["Al", "2a", 0.2489, 0.4235, 0.5067], ["Al", "2a", 0.3708, 0.2467, 0.2404], ["Al", "2a", 0.5041, 0.0722, 0.0025], ["Sn", "2a", 0.8457, 0.3657, 0.1917], ["Se", "2a", 0.0914, 0.0582, 0.1922], ["Se", "2a", 0.2144, 0.2437, 0.9266], ["Se", "2a", 0.3669, 0.4165, 0.693], ["Se", "2a", 0.4807, 0.2654, 0.4364], ["Se", "2a", 0.6058, 0.053, 0.1946], ["Se", "2a", 0.7304, 0.2618, 0.9534], ["Se", "2a", 0.958, 0.2732, 0.4354]], "relaxed_in": "r²SCAN+rVV10", "starting_structure": "a guess, made by putting other elements into another crystal's structure, and relaxing or resizing it with learned potentials"}, "values": {"host_band_gap_eV": 3.21, "stable_charges": [2, 1, 0, -1, -2, -4], "transition_levels": [{"charges": "+2/+1", "above_valence_band_eV": 0.32, "below_conduction_band_eV": 2.89}, {"charges": "+1/0", "above_valence_band_eV": 0.62, "below_conduction_band_eV": 2.59}, {"charges": "0/-1", "above_valence_band_eV": 1.43, "below_conduction_band_eV": 1.78}, {"charges": "-1/-2", "above_valence_band_eV": 1.45, "below_conduction_band_eV": 1.76}, {"charges": "-2/-4", "above_valence_band_eV": 2.5, "below_conduction_band_eV": 0.71}], "formation_energy_with_fermi_level_at_valence_band_top_eV": {"+2": 0.96, "+1": 1.28, "0": 1.9, "-1": 3.33, "-2": 4.78, "-3": 7.52, "-4": 9.77}, "formation_energy_with_fermi_level_in_mid_gap_eV": 1.57, "growth_for_these_energies": {"favours_the_defect": "most", "chemical_potentials_from_elements_at_0_K_eV": {"Se": -0.29, "Sn": -0.75}, "in_equilibrium_with": ["solid Al₂Se₃ (structure by analogy)", "solid SnSe₂ from the Materials Project"]}, "opposite_growth": {"chemical_potentials_from_elements_at_0_K_eV": {"Se": -1.04, "Sn": 0.0}, "in_equilibrium_with": ["elemental Sn", "solid Al₂Se₃ (structure by analogy)"], "adds_to_formation_energy_eV": 1.51}, "unpaired_electrons": {"+2": 0, "+1": 1, "0": 0, "-1": 1, "-2": 0, "-4": 0}, "capture_of_a_carrier": {"charge_before": -1, "captures": "electron", "zero_phonon_line_eV": 1.76, "relaxation_energy_eV": 0.99, "mean_phonon_energy_meV": 20, "huang_rhys_factor": 49.9, "classical_barrier_to_nonradiative_capture_eV": 0.15, "emission_peak_if_radiative_eV": 0.77, "emission_width_at_300_K_eV": 0.55}}, "ground_state": {"method": "r²SCAN+rVV10", "program": "our DFT code", "energy_above_hull_meV_per_atom": 0, "magnetic_order": "none"}, "notes_on_the_results": {"notes": ["Aligned by the mean electrostatic potential, HSE06's valence-band top lies 0.26 eV below r²SCAN+rVV10's, and its conduction-band bottom 0.16 eV above r²SCAN+rVV10's, whose gap is 2.79 eV with the supercell's settings. These values leave out spin–orbit coupling, which narrows the ground state's gap by 0.07 eV. Unless it is said below, a deep level stays put while those edges move, so its depth changes by that edge's shift.", "The level (−2/−4) takes more than one electron at once (negative U), and there the charge −3 lies 0.24 eV higher.", "At a charge of +2, it has 4 Se at 2.47 to 2.75 Å, where Sn had 4 Se at 2.78 to 3.11 Å, and lies 0.7 Å off the site, and one Se atom has moved 0.8 Å towards the defect's site. At a charge of +1, with one unpaired electron and 83% of the atoms' spin on two Se, it has 3 Se at 2.40 to 2.74 Å, where Sn had 4 Se at 2.78 to 3.11 Å (of which 1 Se is now 2.99 Å away), and lies 0.6 Å off the site. At a charge of 0, it has 3 Se at 2.46 to 2.97 Å and 1 Al at 2.79 Å, where Sn had 4 Se at 2.78 to 3.11 Å (of which 2 Se are now 3.89 to 4.42 Å away), and lies 1.6 Å off the site. At a charge of −1, with one unpaired electron and 84% of the atoms' spin on two Se, it has 3 Se at 2.48 to 3.00 Å and 1 Al at 2.60 Å, where Sn had 4 Se at 2.78 to 3.11 Å (of which 2 Se are now 4.01 to 4.51 Å away), and lies 1.8 Å off the site. At a charge of −2, it has 2 Al at 2.41 to 2.90 Å and 1 Se at 2.41 Å, where Sn had 4 Se at 2.78 to 3.11 Å (of which 3 Se are now 3.81 to 3.95 Å away), and lies 1.8 Å off the site, and 2 Se atoms have moved 0.7 to 0.9 Å away from the defect's site.", "At a charge of −1 the defect can capture an electron from the conduction-band bottom, which frees 1.76 eV. The atoms then move, by 12.4 amu^½ Å in mass-weighted distance, and give 0.99 eV to phonons, so the emission peaks at 0.77 eV. Of that relaxation, 0.13 eV is the correction for the cell's size, mostly for the ions' polarisation beyond it. The motion and its forces are only those within the cell. By the forces that set off that motion, the phonons' mean energy is 20 meV, and so the Huang–Rhys factor is 50. That makes the band 0.33 eV wide at half its height in the cold, and 0.55 eV at 300 K. The two states' parabolas cross 0.15 eV up, which is the classical barrier to capture without light. Any error in HSE06's gap passes into these energies. Stiff modes rule the phonons' mean energy, so the Huang–Rhys factor is a lower bound. The electron is taken from its band's edge, though by this method it first traps itself in this crystal, by 0.16 eV, which would lower the zero-phonon line by as much. In our tests in GaN, this method's emission peaks were 0.15 to 0.9 eV too low.", "At a charge of +2 and −4 at least one starting structure didn't settle, or rearranged the whole cell, and is left out.", "With the Fermi level less than 0.82 eV below the conduction-band bottom its energy is below zero, so it would form until it had pushed the Fermi level back.", "The size correction reaches 2.8 eV, so the energy at a charge of −3 and −4 is less sure. By this method, the last hole at a charge of +2 is bound hardly more deeply, if at all, than one that traps itself in the perfect crystal, which gains perhaps 0.23 eV with its self-interaction avoided. So it may belong or pass to the host, and that charge may not be stable. The charge −1 is stable by only 0.01 eV, which is within this method's error, so it may not be stable at all. Its structure at a charge of −4 isn't described here, and may differ by bonds that are broken or made. Only the nearest neighbours are listed, so longer bonds may be left out. HSE06 often makes so wide a gap too narrow, by a few tenths of an eV or, in the widest, by over 2 eV, so levels may lie further from one edge or both than is given, and one just inside the true gap may be missed. The edges' error also passes into the formation energies of charged states, and of those with a shallow or localised carrier."], "on_the_method": {"known_error": "This sort of defect wasn't checked systematically, but donors' levels deeper than 0.1 eV were 0.4 eV from measured ones on average, and anion vacancies' 0.6 eV; formation energies were 0.5 eV off for Schottky and Frenkel pairs, nearly all in halides, and a like calculation of neutral oxygen vacancies was 0.8 eV off."}}, "run_times": {"this_property": ["Our DFT code, r²SCAN single point (24 atoms, 18 k-points): 26 s on 4 vCPUs (AMD EPYC).", "Our DFT code, r²SCAN single point (24 atoms, 72 k-points): 26 s on 16 vCPUs (AMD EPYC).", "Our DFT code, r²SCAN single point with band energies, 5 runs (24 atoms): from 15 s (18 k-points, bands at 8 k-points) to 51 s (18 k-points, bands at 69 k-points) on 16 vCPUs (AMD EPYC), summing to 2.4 min.", "Our DFT code, HSE06 single point with band energies (24 atoms, 18 k-points, bands at 5 k-points): 4.8 min on 32 vCPUs (AMD EPYC).", "Our DFT code, r²SCAN DFPT Γ-point phonons, permittivity and Born charges with their ground state (24 atoms, 18 k-points, further k-points of its own for the field's response): 2.7 min on 16 vCPUs (AMD EPYC).", "Our DFT code, r²SCAN DFPT Γ-point phonons with their ground state (24 atoms, 60 k-points): 3.5 min on 16 vCPUs (AMD EPYC).", "pydefect, finite-size charge corrections, 31 runs: 2 to 3 s each on 4 vCPUs, summing to 69 s.", "Its runs, timed or not, include those on the perfect crystal, and any on an element, but not those behind its hull of competing phases."]}}